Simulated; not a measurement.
{"formula": "Ag3Au2Zn4", "space_group": "C2/m", "property": "Mössbauer parameters", "of": {"nucleus": "197Au"}, "method": {"name": "r²SCAN", "program": "dft", "known_error": "Those of linear gold(I) were 11 to 38% too small, and those of square-planar gold(III) up to 1.9 mm/s off, most of all where the measured one is near zero."}, "notes": ["Spin–orbit coupling is left out, which can move the gradients at and beside Au. In our tests it moved some heavy elements' by next to nothing, and Bi's in Bi₂Se₃ by over half."], "caution": "Some of these results are doubtful; see the notes after them.", "values": {"sites": {"Au": {"isomer_shift_mm_per_s": null, "quadrupole_splitting_mm_per_s": -0.18}}}, "structure": {"cell": {"a": 7.64, "b": 4.473, "c": 8.29, "beta": 88.79}, "sites": [["Ag", "2a", 0, 0, 0], ["Ag", "4i", 0.333, 0, 0.4315], ["Au", "4i", 0.3329, 0, 0.7835], ["Zn", "4i", -0.0004, 0, 0.3338], ["Zn", "4i", 0.3335, 0, 0.1078]], "relaxed_in": "r²SCAN", "starting_structure": "a calculated one from the Alexandria database"}, "ground_state": {"method": "r²SCAN", "program": "dft", "energy_above_hull_meV_per_atom": 13, "magnetic_order": "none"}, "notes_on_the_results": {"notes": ["The parameters are for atoms at rest. Velocities are for the γ ray of 77.3 keV. The splitting has the sign of eQVzz, for the ground level's tabulated quadrupole moment Q of +547 mb (Stone, IAEA, INDC(NDS)-0833, 2021).", "At Au the isomer shift comes out as +2.34 mm/s.", "At Au, a coarser mesh of k-points changes the quadrupole splitting by 0.08 mm/s.", "So its gradient, in 10²¹ V/m², isn't given as a value: Vzz = −1.65 at 22° to its shortest bond (to Zn) and η = 0.58.", "By Löwdin's projections in the DFT code, Au's d orbitals hold 9.78 electrons, and dxy + dx²−y² − (dxz + dyz)/2 − dz² is −0.01, with z along the axis of Vzz. These counts move charge from anions to cations, so they compare only between sites with like neighbours, and to about 0.03 electron. A positive imbalance makes Vzz more positive, but uneven p orbitals, which aren't counted, often outweigh it.", "The isomer shift is against a source in Pt, from the density at the nucleus by a straight line that is fitted to the measured shifts of 12 sites. It misses those by nearly a fifth of their range, so the shift isn't given as a value."]}, "run_times": {"this_property": ["r²SCAN single point with electric field gradients (9 atoms, 2,880 k-points): 21 s on 16 vCPUs (AMD EPYC).", "r²SCAN single point with electric field gradients on a coarser k-mesh as a check (9 atoms, 1,350 k-points): 97 s on 4 vCPUs (Intel Xeon).", "r²SCAN single point (9 atoms, 605 k-points): 18 s on 16 vCPUs (AMD EPYC).", "Together these used 17 vCPU-minutes."]}}